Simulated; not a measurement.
{"formula": "Na2S2O6·2H2O", "space_group": "Pnma", "property": "spin–orbit splittings at the band edges", "method": {"name": "r²SCAN with spin–orbit coupling", "program": "dft", "known_error": "In our tests on 11 semiconductors with no atom heavier than tellurium, r²SCAN's split-off energies were typically 5% under the measured ones (in Carrier and Wei, arXiv:cond-mat/0403409), while its gaps are usually too narrow, and its spin splittings have had only one test against measurement (Sakano et al., arXiv:1205.3005)."}, "notes": ["The bands, and so the gap, were made self-consistent with spin–orbit coupling, with no atom moved.", "The crystal has an inversion, which with time reversal keeps every level twofold, so no band's spins are split.", "Coordinates of k are in the reciprocal axes of the conventional cell.", "The remaining notes are on the crystal's structure and ground state.", "The gap in r²SCAN is typically 20 to 30% too narrow, by our tests."], "caution": "The crystal's structure or ground state is in some doubt; see the notes after the results.", "values": {"r²SCAN_gap_without_the_coupling_eV": 6.29, "r²SCAN_gap_with_the_coupling_eV": 6.29, "valence_top_at": "near k = (0.17, 0, 0)", "conduction_bottom_at": "near k = (0.33, 0, 0)", "valence_spin_splitting_meV": 0, "valence_spin_splitting_coefficient_α_eV_Å": 0, "conduction_spin_splitting_meV": 0, "conduction_spin_splitting_coefficient_α_eV_Å": 0}, "structure": {"cell": {"a": 6.433, "b": 10.688, "c": 10.516}, "sites": [["Na", "8d", 0.0664, 0.0608, 0.1528], ["H", "8d", 0.184, 0.5671, 0.3914], ["H", "8d", 0.2139, 0.1232, 0.7713], ["S", "4c", 0.2499, 0.25, 0.5437], ["S", "4c", 0.4935, 0.25, 0.0907], ["O", "4c", 0.0867, 0.25, 0.2825], ["O", "4c", 0.1421, 0.25, 0.6666], ["O", "8d", 0.1188, 0.635, 0.561], ["O", "8d", 0.1343, 0.6353, 0.0194], ["O", "8d", 0.2516, 0.0443, 0.8113]], "relaxed_in": "r²SCAN", "starting_structure": "a calculated one from the Materials Project"}, "ground_state": {"method": "r²SCAN", "program": "dft", "energy_above_hull_meV_per_atom": 29, "magnetic_order": "none"}, "notes_on_the_results": {"notes": ["Without the coupling, neither edge is a threefold level that lies clear of the other bands, so no split-off energy is given.", "The remaining notes are on the crystal's structure and ground state.", "Learned potentials relaxed some other structures of this formula and put them higher, and DFT didn't calculate them, so one may still be lower."]}, "run_times": {"this_property": ["r²SCAN+SOC single point with band energies (64 atoms, 16 k-points, with a search for the band edges over many further k-points): 42 s on 16 vCPUs (AMD EPYC)."]}}